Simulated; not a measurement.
{"formula": "Ho2Be2SiO7", "space_group": "P-42_1m", "property": "lattice thermal conductivity", "of": {"temperature_K": 600}, "method": {"name": "the phonons' Boltzmann equation with three-phonon, four-phonon and isotope scattering, and wave-like tunnelling between branches, on forces from r²SCAN", "program": "Our DFT code, phono3py 4.13 and FourPhonon 1.3, with our own scripts for the force constants", "known_error": "In our test of r²SCAN near 300 K on 44 crystals that are bonded in three dimensions, it lay typically 13% above single crystals' measured values and 50% above polycrystals', and one in ten was off by a factor of 2."}, "notes": ["The conductivity is a mean over directions, for the perfect lattice as it is at 0 K, whether or not that survives to this temperature.", "The force constants were fitted to the forces in 58 randomly displaced supercells, with Born charges found by perturbation theory in our DFT code with r²SCAN.", "The strongest bonds set the cubic forces' share, which says little of a loosely held atom.", "The carriers' medians are weighted by the heat that each mode carries, and that of the free path needn't be the product of the other two. These medians follow whichever modes still carry the heat, so more scattering can raise them.", "Branches are counted from the lowest at each wavevector.", "The phonons' mesh has 225 wavevectors, and a listed mode's share of the heat is that of all its equivalent wavevectors together. The modes nearest Γ also stand for the longer waves that the mesh misses, so their shares, and those of the lowest frequencies, depend on the mesh.", "Tunnelling between branches is in the conductivity, and is left out of the shares of the heat and of the medians.", "The 4f levels of Ho, which scatter phonons and hold heat in a real crystal, are left out.", "An element's sites are numbered in the order in which the structure lists them.", "Wavevectors q are in the reciprocal axes of the conventional cell.", "Our tests of these vibrations against measurement had no crystal with a partly filled 4f shell in the core.", "The remaining notes are on the crystal's structure and ground state.", "Ho is calculated as trivalent, with its 4f electrons held in the core, so their moment and levels are left out. Its PAW file is pslibrary's, regenerated with an added f projector that was set by agreement with VASP.", "The gap in r²SCAN is usually too narrow, but the 4f levels that are left out, above all Pr's and Tb's, can really lie inside a wide gap, and make the real one narrower still."], "values": {"conductivity_W_per_m_K": 3.9, "conductivity_by_axis_W_per_m_K": {"a": 3.8, "b": 3.8, "c": 4.0}, "isotopically_pure_conductivity_W_per_m_K": 3.9, "conductivity_in_100_nm_grains_W_per_m_K": 2.8, "conductivity_by_axis_within_one_100_nm_grain_W_per_m_K": {"a": 3.1, "b": 3.1, "c": 2.3}, "frequency_below_which_heat_is_carried_in_100_nm_grains_cm-1": {"50%": 73, "90%": 446}, "percent_of_heat_by_the_lowest_three_branches_in_100_nm_grains": 65, "lattice_thermal_diffusivity_mm2_per_s": 1.1, "isochoric_heat_capacity_MJ_per_m3_K": 3.49, "heat_carriers": {"median_free_path_nm": 38, "median_speed_km_per_s": 3.5, "median_lifetime_ps": 9.5, "percent_of_heat_capacity_that_carries_half_the_heat": 0.27}, "frequency_below_which_heat_is_carried_cm-1": {"50%": 56, "90%": 334}, "percent_of_heat_by_frequency_cm-1": {"0 to 100": 78, "100 to 200": 8, "200 to 300": 3, "300 to 400": 3, "400 to 500": 2, "500 to 600": 2, "over 600": 4}, "percent_of_heat_by_branch": {"1": 18, "2": 33, "3": 26, "4": 1, "5": 0, "6": 1, "7 to 72": 20}, "modes_that_carry_the_most_heat": [{"branch": 3, "at": "q = (0, 0, 1/9)", "equivalent_wavevectors": 2, "frequency_cm-1": 53, "speed_km_per_s": 6.6, "lifetime_ps": 45, "percent_of_heat": 15.0}, {"branch": 2, "at": "q = (1/5, 0, 1/9)", "equivalent_wavevectors": 8, "frequency_cm-1": 48, "speed_km_per_s": 3.7, "lifetime_ps": 27, "percent_of_heat": 11.1}, {"branch": 2, "at": "q = (1/5, 0, 0)", "equivalent_wavevectors": 4, "frequency_cm-1": 38, "speed_km_per_s": 3.9, "lifetime_ps": 22, "percent_of_heat": 6.5}, {"branch": 3, "at": "q = (1/5, 0, 0)", "equivalent_wavevectors": 4, "frequency_cm-1": 62, "speed_km_per_s": 5.8, "lifetime_ps": 9.6, "percent_of_heat": 6.2}, {"branch": 1, "at": "q = (1/5, 0, 1/9)", "equivalent_wavevectors": 8, "frequency_cm-1": 46, "speed_km_per_s": 3.6, "lifetime_ps": 12, "percent_of_heat": 5.0}, {"branch": 2, "at": "q = (1/5, 1/5, 1/9)", "equivalent_wavevectors": 8, "frequency_cm-1": 57, "speed_km_per_s": 3.4, "lifetime_ps": 13, "percent_of_heat": 4.2}, {"branch": 1, "at": "q = (1/5, 0, 0)", "equivalent_wavevectors": 4, "frequency_cm-1": 32, "speed_km_per_s": 3.3, "lifetime_ps": 9.5, "percent_of_heat": 2.0}, {"branch": 3, "at": "q = (1/5, 0, 1/9)", "equivalent_wavevectors": 8, "frequency_cm-1": 73, "speed_km_per_s": 4.3, "lifetime_ps": 3.4, "percent_of_heat": 2.0}], "heat_capacity_weighted_anharmonic_linewidth_percent_of_frequency": 3.6, "cubic_forces_at_classical_thermal_displacements_percent_of_harmonic": 20, "four_phonon_percent_of_heat_carrying_phonons_scattering": 13, "tunnelling_percent_of_conductivity": 22}, "structure": {"cell": {"a": 7.25, "c": 4.73}, "sites": [["Ho", "4e", 0.1586, 0.6586, 0.4923], ["Be", "4e", 0.3628, 0.8628, 0.0415], ["Si", "2a", 0, 0, 0], ["O", "2c", 0, 0.5, 0.8172], ["O", "4e", 0.3585, 0.8585, 0.7079], ["O", "8f", 0.0818, 0.1623, 0.7984]], "relaxed_in": "r²SCAN", "starting_structure": "a measured one from the Crystallography Open Database"}, "ground_state": {"method": "r²SCAN", "program": "our DFT code", "energy_above_hull_meV_per_atom": 0, "magnetic_order_without_4f_moments": "none"}, "notes_on_the_results": {"notes": ["The conductivity would be 12% higher without four-phonon scattering, and unchanged in the relaxation-time approximation.", "Our own correction for the longest sound waves, which phono3py's mesh samples poorly, gives 17% of the conductivity.", "The grains' walls are taken to scatter every phonon. The conductivity in grains includes 0.84 W/(m K) of tunnelling, which was calculated again with the walls' scattering added to the modes' widths. The values by axis within one grain include tunnelling.", "Tunnelling isn't calculated again for the mean values without four-phonon scattering and with one isotope of each element, but is held at 0.84 W/(m K).", "By the fitted force constants, the lowest optical mode at Γ is 88 cm⁻¹, moving the atoms mostly perpendicular to c, with 96% of its kinetic energy on Ho; and the lowest mode of the waves that double the cell, at X, is 69 cm⁻¹, moving the atoms mostly along c, with 77% of its kinetic energy on Ho and 17% on O (11% on O3). A mode can be low because its atoms are heavy, so these shares needn't show which atom is held most loosely.", "A separate calculation of its harmonic spectrum, by frozen waves, found no imaginary mode at its own wavevectors."]}, "run_times": {"this_property": ["Drawing of randomly displaced supercells: 2 s on 4 vCPUs (AMD EPYC).", "Our DFT code, r²SCAN single point, 58 runs: from 10 s (72 atoms, 2×2×2 k-mesh) to 36 s (120 atoms, 2×2×2 k-mesh) on 16 vCPUs (AMD EPYC), summing to 18 min.", "Our DFT code, r²SCAN single point, 4 runs (72 atoms, 4 k-points): 20 to 22 s each on 4 vCPUs (AMD EPYC), summing to 84 s.", "Our DFT code, r²SCAN DFPT permittivity and Born charges with their ground state (24 atoms, 48 k-points): 66 s on 16 vCPUs (AMD EPYC).", "phono3py and FourPhonon, phonon Boltzmann transport with three-phonon scattering and randomly sampled four-phonon processes, after a fit of force constants to given forces (24 atoms, 225 three-phonon q-points): 3.8 min on 16 vCPUs (AMD EPYC).", "Together these used 6.1 vCPU-hours."]}}